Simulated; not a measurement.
{"material": "Ca on AlGaAs₂(001)", "family": "semiconductors under one contact", "design": {"semiconductor": "AlGaAs2", "face": "(001)", "contact": "Ca"}, "name": "Ca on AlGaAs₂(001)", "semiconductor": "AlGaAs2", "semiconductor_face": "(001)", "contact": "Ca", "contact_structure": "fcc", "contact_space_group": "Fm-3m", "spin": "none, so any magnetic order is left out", "terminating_element": null, "segregated_element": null, "method": "Periodic cells of alternating semiconductor and contact, each with two interfaces and its own orientation of the contact, which takes the strain. The learned potential PET-MAD chose each cell's endings and arrangement. Our DFT code then relaxed all but the semiconductor's middle in r²SCAN (PAW, 480 eV). A barrier joins r²SCAN's Fermi level to the bulk's HSE06 band edges through the electrostatic potential in that middle, with spin–orbit coupling in the valence edge. It and the interface energy are means of the cell's two interfaces. The interface energy is against the bulk semiconductor and the strained contact, whose strain energy is the learned potential's, at the chemical potentials given, which are in the middle of any range that is left free, and against the pure element for any added atoms. That with no reservoir has each cell at the potentials that favour it least, of those that the two crystals allow with the difference between the two mixed elements held as given. A relaxation has settled once its forces are under 0.12 eV/Å and the next step promises under 0.03 eV, or once they are under 0.35 eV/Å and two steps have gained under 0.03 eV.", "check_against_measurements": {"summary": "The calculated electron barriers were compared with 84 published values, for cleanly laid metals and a few silicides on 16 semiconductors, and their difference between two semiconductors under one contact was 0.42 eV off (root mean square), or 0.38 eV without two partly finished cases. Diamond, SiC, GaN and ZnO were then set aside, as their barriers had been 0.6 to 1.2 eV off in separate checks of changing the contact, and on the other eleven it was 0.30 eV off, against 0.58 eV for predicting none, with barriers that were 0.16 eV too low on average, and nearly 0.4 eV on ZnS, ZnTe and CdTe. The difference between two contacts on one III–V crystal was worse than predicting none, and so was that between two nitrides or other such compounds on Si or Ge. On Ge, counting a later comparison, six of the seven contacts that were calculated under 0.35 eV measure 0.49 to 0.60. The ordered alloys, InAs, GaSb, AlSb, AlP, BP, BAs, BeTe, CdSe, the polar faces of CdS, compound contacts on any of these but Si and Ge, hole barriers, interface energies and the effect of changing the face are unchecked.", "properties": {"electron barrier": {"bar": "missed, with an error in a change of 0.42 eV, against a bar of 0.40 and 1.50 for predicting no change, once two partly finished cases are counted", "least_change_taken_as_resolved": "0.45 eV"}}, "failed": {"a barrier's change between two contacts on one III–V crystal": "an error in a change of 0.22 eV, against a bar of 0.40 and 0.17 for predicting no change", "a barrier's change between two nitrides or other such compounds on Si or Ge": "an error in a change of 0.36 eV, against a bar of 0.40 and 0.26 for predicting no change"}}, "notes": ["arsenic's chemical potential is against its layers as r²SCAN relaxed them, which lie much further apart than in grey arsenic", "every interface is clean and at 0 K; the search lets the outer 3 to 4 Å of each crystal mix, which for a reactive metal can take up most or all of the contact, as that may be only 11 Å thick", "the search is short and can miss the lowest arrangement, and the barriers have no image lowering or band bending", "the k-mesh is shifted to leave out the zone's centre, so states at a band's very edge aren't sampled; a negative barrier means that the Fermi level lies in the band, and its size is rough", "VASP supplied the band edges' small steps from the k-mesh to the true extrema, and the spin–orbit shift", "the two mixed elements' chemical potentials differ as the energies of formation of AlAs and GaAs do, or as nearly as the contact allows", "AlGaAs₂ is an ordered crystal, which stands for the alloy with equal parts", "a parent compound's calculated gap is 0.2 to 0.4 eV too narrow, so this crystal's is probably narrower than the real alloy's"], "caution": "Some of these results are doubtful; see the notes after them.", "electron_barrier_eV": 0.15, "hole_barrier_eV": 1.58, "hse06_band_gap_eV": 1.74, "interface_energy_J_per_m2": -2.74, "interface_energy_with_no_reservoir_J_per_m2": -2.39, "values_are": "means over the cells", "cells_without_a_result": 0, "barrier_standard_error_eV": 0.22, "barrier_standard_error_is": "from these cells' scatter", "chemical_potentials_against_the_elements_eV": {"Al": -0.79, "Ga": -0.45, "As": -0.45, "Ca": 0.0}, "cells": [{"contact_face": "(100)", "contact_strains_percent": [2.0, 2.0], "area_angstrom2": 64.5, "formula": "Al16As39Ca24Ga16", "electron_barrier_eV": -0.07, "hole_barrier_eV": 1.81, "interface_energy_J_per_m2": -2.84, "rough_electron_barriers_at_the_semiconductors_upper_and_lower_faces_from_the_field_in_its_middle_eV": [-0.18, 0.05], "k_mesh": [4, 4, 1], "largest_force_eV_per_angstrom": 0.08, "relaxation_settled": true, "thickest_mixed_layer_angstrom": 5.7, "contact_atoms": 24, "contact_atoms_over_3.6_angstrom_from_the_semiconductors": 0, "structure_from_the_learned_potential": {"lattice_angstrom": [[8.029, 0.0, 0.0], [0.0, 8.029, 0.0], [-2.1, 1.983, 38.129]], "species": ["As", "As", "Ca", "Ca", "Ca", "Ca", "Ca", "Ca", "Ca", "Ca", "As", "As", "As", "As", "Al", "Al", "Al", "Al", "As", "As", "As", "As", "Ga", "Ga", "Ga", "Ga", "As", "As", "As", "As", "Al", "Al", "Al", "Al", "As", "As", "As", "As", "Ga", "Ga", "Ga", "Ga", "As", "As", "As", "As", "Al", "Al", "Al", "Al", "As", "As", "As", "As", "Ga", "Ga", "Ga", "Ga", "As", "As", "As", "As", "Al", "Al", "Al", "Al", "As", "As", "As", "As", "Ga", "Ga", "Ga", "Ga", "Ca", "Ca", "Ca", "Ca", "As", "As", "As", "Ca", "Ca", "Ca", "Ca", "As", "As", "Ca", "Ca", "Ca", "Ca", "Ca", "Ca", "Ca", "Ca"], "cartesian_positions_angstrom": [[8.044, 2.018, -15.231], [0.019, 6.031, -15.193], [2.044, 4.025, -15.212], [6.023, 4.026, -15.074], [6.026, 0.008, -15.066], [2.042, 0.005, -15.208], [4.0, 2.016, -12.366], [4.0, 6.03, -12.363], [8.048, 6.029, -12.341], [8.049, 2.013, -12.361], [2.015, 4.02, -11.507], [2.015, 8.037, -11.506], [6.018, 4.021, -11.546], [6.018, 8.038, -11.545], [2.012, 2.012, -9.907], [2.013, 6.028, -9.905], [6.026, 2.014, -9.932], [6.024, 6.029, -9.93], [-0.003, 2.012, -8.529], [-0.003, 6.027, -8.529], [4.024, 6.027, -8.526], [4.025, 2.012, -8.529], [-0.001, 4.019, -7.084], [-0.001, 8.035, -7.083], [4.02, 8.036, -7.086], [4.02, 4.019, -7.086], [6.024, 0.0, -5.682], [6.024, 4.015, -5.682], [2.01, 0.0, -5.687], [2.01, 4.015, -5.687], [6.022, 6.022, -4.256], [6.022, 2.007, -4.256], [2.007, 6.022, -4.256], [2.007, 2.007, -4.256], [0.0, 6.022, -2.844], [0.0, 2.007, -2.844], [4.015, 6.022, -2.844], [4.015, 2.007, -2.844], [0.0, 0.0, -1.422], [0.0, 4.015, -1.422], [4.015, 0.0, -1.422], [4.015, 4.015, -1.422], [6.022, 0.0, 0.0], [6.022, 4.015, 0.0], [2.007, 0.0, 0.0], [2.007, 4.015, 0.0], [6.022, 6.022, 1.411], [6.022, 2.007, 1.411], [2.007, 6.022, 1.411], [2.007, 2.007, 1.411], [0.0, 6.022, 2.822], [0.0, 2.007, 2.822], [4.015, 6.022, 2.822], [4.015, 2.007, 2.822], [0.0, 0.0, 4.245], [0.0, 4.015, 4.245], [4.015, 0.0, 4.245], [4.015, 4.015, 4.245], [6.022, -0.007, 5.669], [6.026, 4.008, 5.672], [2.005, -0.004, 5.716], [2.005, 4.01, 5.72], [6.024, 6.015, 7.042], [6.023, 2.0, 7.041], [2.02, 1.999, 7.115], [2.02, 6.02, 7.114], [4.073, 5.982, 8.562], [4.074, 2.016, 8.563], [7.974, 1.994, 8.583], [7.975, 6.012, 8.582], [4.699, 8.012, 9.862], [7.175, 4.003, 9.881], [7.262, 8.017, 9.925], [4.465, 4.001, 10.174], [1.978, 6.013, 10.743], [1.98, 1.99, 10.741], [5.992, 5.948, 11.902], [5.991, 2.053, 11.903], [3.803, 8.017, 12.279], [0.326, 3.999, 12.278], [0.023, 8.011, 12.354], [1.822, 6.141, 14.113], [1.787, 1.844, 14.109], [5.801, 8.018, 14.706], [6.73, 4.014, 14.971], [1.587, 3.999, 16.202], [2.1, 8.014, 16.428], [3.87, 5.863, 17.254], [3.863, 2.14, 17.258], [8.077, 6.124, 17.52], [8.069, 1.881, 17.515], [1.956, 4.005, 20.151], [2.068, 8.023, 20.069], [5.894, 3.99, 20.044], [5.948, 8.009, 20.089]]}, "structure_relaxed_in_r2scan": {"lattice_angstrom": [[8.029, 0.0, 0.0], [0.0, 8.029, 0.0], [-2.099, 1.983, 38.044]], "species": ["As", "As", "Ca", "Ca", "Ca", "Ca", "Ca", "Ca", "Ca", "Ca", "As", "As", "As", "As", "Al", "Al", "Al", "Al", "As", "As", "As", "As", "Ga", "Ga", "Ga", "Ga", "As", "As", "As", "As", "Al", "Al", "Al", "Al", "As", "As", "As", "As", "Ga", "Ga", "Ga", "Ga", "As", "As", "As", "As", "Al", "Al", "Al", "Al", "As", "As", "As", "As", "Ga", "Ga", "Ga", "Ga", "As", "As", "As", "As", "Al", "Al", "Al", "Al", "As", "As", "As", "As", "Ga", "Ga", "Ga", "Ga", "Ca", "Ca", "Ca", "Ca", "As", "As", "As", "Ca", "Ca", "Ca", "Ca", "As", "As", "Ca", "Ca", "Ca", "Ca", "Ca", "Ca", "Ca", "Ca"], "cartesian_positions_angstrom": [[8.041, 2.014, -15.228], [0.026, 6.03, -15.207], [2.057, 4.021, -15.452], [6.011, 4.025, -15.318], [6.01, 0.005, -15.32], [2.057, 0.008, -15.455], [4.003, 2.012, -12.538], [3.998, 6.028, -12.536], [8.046, 6.027, -12.395], [8.044, 2.012, -12.408], [2.033, 4.018, -11.447], [2.033, 8.036, -11.447], [6.0, 4.02, -11.478], [6.0, 8.034, -11.478], [2.032, 2.012, -9.908], [2.033, 6.027, -9.907], [6.002, 2.012, -9.929], [6.0, 6.027, -9.928], [-0.003, 2.01, -8.533], [-0.002, 6.025, -8.534], [4.022, 6.025, -8.491], [4.022, 2.01, -8.492], [-0.001, 4.017, -7.11], [-0.001, 8.032, -7.11], [4.019, 8.033, -7.078], [4.019, 4.017, -7.078], [6.031, 0.0, -5.67], [6.031, 4.015, -5.67], [2.002, 0.0, -5.674], [2.002, 4.015, -5.674], [6.022, 6.022, -4.256], [6.022, 2.007, -4.256], [2.007, 6.022, -4.256], [2.007, 2.007, -4.256], [0.0, 6.022, -2.844], [0.0, 2.007, -2.844], [4.015, 6.022, -2.844], [4.015, 2.007, -2.844], [0.0, 0.0, -1.422], [0.0, 4.015, -1.422], [4.015, 0.0, -1.422], [4.015, 4.015, -1.422], [6.022, 0.0, 0.0], [6.022, 4.015, 0.0], [2.007, 0.0, 0.0], [2.007, 4.015, 0.0], [6.022, 6.022, 1.411], [6.022, 2.007, 1.411], [2.007, 6.022, 1.411], [2.007, 2.007, 1.411], [0.0, 6.022, 2.822], [0.0, 2.007, 2.822], [4.015, 6.022, 2.822], [4.015, 2.007, 2.822], [0.0, 0.0, 4.245], [0.0, 4.015, 4.245], [4.015, 0.0, 4.245], [4.015, 4.015, 4.245], [6.027, -0.004, 5.662], [6.022, 4.012, 5.659], [2.003, -0.002, 5.697], [2.006, 4.012, 5.694], [6.012, 6.017, 7.061], [6.012, 2.005, 7.06], [2.013, 2.004, 7.115], [2.012, 6.02, 7.115], [4.053, 5.986, 8.551], [4.054, 2.032, 8.551], [7.979, 2.014, 8.563], [7.98, 6.003, 8.563], [4.698, 8.023, 9.887], [7.195, 4.008, 9.94], [7.255, 8.022, 9.916], [4.476, 4.008, 10.154], [1.958, 6.063, 10.78], [1.958, 1.946, 10.779], [5.971, 5.934, 12.109], [5.971, 2.077, 12.108], [3.8, 8.02, 12.291], [0.374, 4.005, 12.278], [0.043, 8.021, 12.288], [1.645, 6.161, 14.184], [1.663, 1.856, 14.184], [5.836, 8.019, 14.78], [6.784, 4.0, 15.072], [1.612, 4.003, 16.337], [2.1, 8.017, 16.488], [3.971, 5.846, 17.105], [3.971, 2.157, 17.112], [7.988, 6.157, 17.471], [7.988, 1.843, 17.469], [1.948, 4.001, 19.825], [2.086, 8.016, 19.798], [5.914, 4.001, 19.924], [5.899, 8.015, 19.958]]}}, {"contact_face": "(100)", "contact_strains_percent": [2.0, 2.0], "area_angstrom2": 80.6, "formula": "Al20As47Ca30Ga20", "electron_barrier_eV": 0.38, "hole_barrier_eV": 1.36, "interface_energy_J_per_m2": -2.64, "rough_electron_barriers_at_the_semiconductors_upper_and_lower_faces_from_the_field_in_its_middle_eV": [0.43, 0.32], "k_mesh": [4, 4, 1], "largest_force_eV_per_angstrom": 0.109, "relaxation_settled": true, "thickest_mixed_layer_angstrom": 7.0, "contact_atoms": 30, "contact_atoms_over_3.6_angstrom_from_the_semiconductors": 1, "structure_from_the_learned_potential": {"lattice_angstrom": [[4.015, 8.029, 0.0], [-8.029, 4.015, 0.0], [4.318, 0.323, 37.675]], "species": ["As", "As", "Ca", "Ca", "Ca", "Ca", "Ca", "Al", "As", "As", "As", "As", "Ca", "Ca", "Ca", "Ca", "Ca", "Al", "Al", "Al", "Al", "As", "As", "As", "As", "As", "Ga", "Ga", "Ga", "Ga", "Ga", "As", "As", "As", "As", "As", "Al", "Al", "Al", "Al", "Al", "As", "As", "As", "As", "As", "Ga", "Ga", "Ga", "Ga", "Ga", "As", "As", "As", "As", "As", "Al", "Al", "Al", "Al", "Al", "As", "As", "As", "As", "As", "Ga", "Ga", "Ga", "Ga", "Ga", "As", "As", "As", "As", "As", "Al", "Al", "Al", "Al", "Al", "As", "As", "As", "As", "As", "Ga", "Ga", "Ga", "Ga", "Ga", "Ca", "Ca", "Ca", "Ca", "Ca", "As", "As", "As", "Ca", "Ca", "As", "Ca", "Ca", "Ca", "As", "Ca", "Ca", "Ca", "Ca", "Ca", "As", "Ca", "Ca", "Ca", "Ca", "Ca"], "cartesian_positions_angstrom": [[-1.068, 6.344, -17.59], [2.459, 8.683, -17.257], [1.566, 3.482, -14.554], [-0.907, 5.983, -14.651], [-3.582, 9.651, -14.339], [-1.503, 1.04, -14.386], [-4.584, 3.657, -14.134], [-3.78, 6.55, -13.685], [1.986, 6.14, -12.575], [-5.901, 5.906, -12.346], [-1.923, 10.16, -12.028], [-2.078, 5.776, -11.985], [-0.087, 8.067, -11.826], [-0.003, 3.907, -11.078], [-4.297, 8.091, -11.095], [-7.742, 4.108, -11.132], [-4.077, 4.09, -10.629], [-2.063, 1.521, -9.959], [1.93, 6.775, -9.926], [-1.952, 9.384, -9.668], [-2.017, 6.685, -9.594], [0.109, 1.965, -8.728], [-4.172, 6.109, -8.58], [-4.085, 10.044, -8.583], [0.057, 5.964, -8.542], [-3.981, 2.016, -8.426], [0.027, 0.08, -7.149], [0.001, 3.875, -7.152], [-4.074, 8.013, -7.064], [-3.996, 4.135, -7.065], [0.031, 7.998, -7.02], [-6.023, 4.02, -5.689], [1.964, 4.01, -5.671], [2.061, 8.025, -5.678], [-1.978, 4.017, -5.696], [-2.027, 8.033, -5.686], [-2.007, 10.037, -4.256], [-6.022, 6.022, -4.256], [2.007, 6.022, -4.256], [-2.007, 2.007, -4.256], [-2.007, 6.022, -4.256], [0.0, 10.037, -2.844], [-4.015, 6.022, -2.844], [-4.015, 10.037, -2.844], [0.0, 2.007, -2.844], [0.0, 6.022, -2.844], [-4.015, 4.015, -1.422], [-4.015, 8.029, -1.422], [0.0, 0.0, -1.422], [0.0, 4.015, -1.422], [0.0, 8.029, -1.422], [-6.022, 4.015, 0.0], [2.007, 4.015, 0.0], [2.007, 8.029, 0.0], [-2.007, 4.015, 0.0], [-2.007, 8.029, 0.0], [-2.007, 10.037, 1.411], [-6.022, 6.022, 1.411], [2.007, 6.022, 1.411], [-2.007, 2.007, 1.411], [-2.007, 6.022, 1.411], [0.0, 10.037, 2.822], [-4.015, 6.022, 2.822], [-4.015, 10.037, 2.822], [0.0, 2.007, 2.822], [0.0, 6.022, 2.822], [-4.015, 4.015, 4.245], [-4.015, 8.029, 4.245], [0.0, 0.0, 4.245], [0.0, 4.015, 4.245], [0.0, 8.029, 4.245], [-6.025, 3.973, 5.673], [2.007, 3.987, 5.684], [2.011, 8.057, 5.684], [-2.001, 4.051, 5.677], [-2.012, 8.016, 5.707], [1.998, 6.024, 7.034], [-6.046, 5.962, 7.065], [-2.002, 2.068, 7.07], [-2.064, 10.018, 7.105], [-2.027, 6.023, 7.122], [-0.001, 2.04, 8.538], [-4.018, 2.008, 8.5], [-4.108, 10.064, 8.556], [0.058, 6.02, 8.594], [-4.062, 5.932, 8.54], [0.821, 8.108, 9.802], [0.882, 3.971, 9.82], [3.572, 8.167, 10.109], [-4.472, 7.969, 10.039], [-3.96, 3.9, 10.091], [-1.873, 5.998, 10.832], [-2.253, 9.94, 10.855], [2.1, 6.079, 11.606], [-5.917, 5.698, 11.307], [-2.212, 2.148, 11.865], [-0.352, 8.108, 12.17], [0.158, 3.89, 12.388], [-4.272, 10.383, 14.055], [-5.242, 7.791, 14.369], [-2.001, 4.752, 14.447], [-4.849, 5.038, 14.081], [-5.257, 2.174, 14.47], [0.994, 7.238, 14.651], [0.295, 1.147, 14.23], [-2.25, 1.992, 15.055], [-1.954, 7.31, 17.55], [-4.441, 10.395, 17.158], [-2.858, 1.592, 17.753], [-5.058, 4.939, 17.301], [0.082, 4.096, 17.466], [-1.618, 10.108, 17.318], [-1.891, 10.255, 20.143], [-0.116, 1.409, 20.5], [-2.463, 4.596, 20.356], [-5.027, 7.811, 20.257], [0.516, 6.956, 20.723]]}, "structure_relaxed_in_r2scan": {"lattice_angstrom": [[4.015, 8.029, 0.0], [-8.029, 4.015, 0.0], [4.457, 0.443, 37.784]], "species": ["As", "As", "Ca", "Ca", "Ca", "Ca", "Ca", "Al", "As", "As", "As", "As", "Ca", "Ca", "Ca", "Ca", "Ca", "Al", "Al", "Al", "Al", "As", "As", "As", "As", "As", "Ga", "Ga", "Ga", "Ga", "Ga", "As", "As", "As", "As", "As", "Al", "Al", "Al", "Al", "Al", "As", "As", "As", "As", "As", "Ga", "Ga", "Ga", "Ga", "Ga", "As", "As", "As", "As", "As", "Al", "Al", "Al", "Al", "Al", "As", "As", "As", "As", "As", "Ga", "Ga", "Ga", "Ga", "Ga", "As", "As", "As", "As", "As", "Al", "Al", "Al", "Al", "Al", "As", "As", "As", "As", "As", "Ga", "Ga", "Ga", "Ga", "Ga", "Ca", "Ca", "Ca", "Ca", "Ca", "As", "As", "As", "Ca", "Ca", "As", "Ca", "Ca", "Ca", "As", "Ca", "Ca", "Ca", "Ca", "Ca", "As", "Ca", "Ca", "Ca", "Ca", "Ca"], "cartesian_positions_angstrom": [[-1.158, 6.237, -17.697], [2.288, 8.658, -17.612], [1.476, 3.239, -14.643], [-0.946, 6.021, -14.746], [-3.564, 9.561, -14.316], [-1.664, 0.671, -14.725], [-4.602, 3.567, -14.177], [-3.803, 6.468, -13.692], [2.038, 6.137, -12.439], [-5.86, 5.981, -12.269], [-1.913, 10.197, -11.967], [-2.041, 5.79, -11.987], [-0.072, 8.089, -11.935], [0.057, 3.964, -11.096], [-4.228, 8.117, -11.121], [-7.806, 4.171, -11.307], [-4.095, 4.154, -10.656], [-2.072, 1.562, -9.909], [1.957, 6.789, -9.9], [-1.934, 9.425, -9.633], [-1.974, 6.705, -9.607], [0.099, 1.967, -8.707], [-4.119, 6.121, -8.548], [-4.07, 10.065, -8.547], [0.083, 6.002, -8.51], [-3.971, 2.032, -8.377], [0.054, 0.088, -7.143], [-0.007, 3.888, -7.166], [-4.09, 8.039, -7.059], [-3.98, 4.145, -7.058], [0.031, 8.014, -6.988], [-6.003, 4.024, -5.67], [1.95, 4.01, -5.661], [2.074, 8.028, -5.662], [-1.971, 4.018, -5.679], [-2.04, 8.034, -5.666], [-2.007, 10.037, -4.256], [-6.022, 6.022, -4.256], [2.007, 6.022, -4.256], [-2.007, 2.007, -4.256], [-2.007, 6.022, -4.256], [0.0, 10.037, -2.844], [-4.015, 6.022, -2.844], [-4.015, 10.037, -2.844], [0.0, 2.007, -2.844], [0.0, 6.022, -2.844], [-4.015, 4.015, -1.422], [-4.015, 8.029, -1.422], [0.0, 0.0, -1.422], [0.0, 4.015, -1.422], [0.0, 8.029, -1.422], [-6.022, 4.015, 0.0], [2.007, 4.015, 0.0], [2.007, 8.029, 0.0], [-2.007, 4.015, 0.0], [-2.007, 8.029, 0.0], [-2.007, 10.037, 1.411], [-6.022, 6.022, 1.411], [2.007, 6.022, 1.411], [-2.007, 2.007, 1.411], [-2.007, 6.022, 1.411], [0.0, 10.037, 2.822], [-4.015, 6.022, 2.822], [-4.015, 10.037, 2.822], [0.0, 2.007, 2.822], [0.0, 6.022, 2.822], [-4.015, 4.015, 4.245], [-4.015, 8.029, 4.245], [0.0, 0.0, 4.245], [0.0, 4.015, 4.245], [0.0, 8.029, 4.245], [-6.025, 3.976, 5.661], [2.009, 3.979, 5.668], [2.011, 8.058, 5.662], [-2.007, 4.044, 5.664], [-2.015, 8.014, 5.686], [2.016, 6.02, 7.018], [-6.013, 5.959, 7.081], [-2.011, 2.057, 7.078], [-2.038, 10.015, 7.105], [-2.041, 6.02, 7.122], [0.007, 2.034, 8.497], [-4.016, 2.017, 8.481], [-4.089, 10.081, 8.518], [0.056, 6.021, 8.53], [-4.046, 5.925, 8.556], [0.802, 8.106, 9.763], [0.857, 3.98, 9.782], [3.612, 8.166, 10.043], [-4.487, 7.993, 9.959], [-4.021, 3.865, 10.156], [-1.843, 5.928, 10.772], [-2.254, 9.944, 10.87], [2.105, 6.112, 11.582], [-5.897, 5.716, 11.318], [-2.197, 2.128, 11.843], [-0.363, 8.07, 12.136], [0.169, 3.907, 12.351], [-4.262, 10.41, 14.031], [-5.262, 7.832, 14.343], [-2.044, 4.77, 14.398], [-4.896, 5.087, 14.112], [-5.25, 2.203, 14.429], [1.001, 7.264, 14.634], [0.276, 1.163, 14.22], [-2.281, 2.015, 14.959], [-1.895, 7.313, 17.586], [-4.434, 10.297, 17.152], [-2.84, 1.612, 17.685], [-5.0, 4.969, 17.203], [0.119, 4.096, 17.447], [-1.604, 10.115, 17.276], [-1.824, 10.301, 20.126], [-0.127, 1.432, 20.517], [-2.507, 4.578, 20.404], [-4.993, 7.861, 20.306], [0.569, 6.924, 20.748]]}}], "notes_on_the_results": {"notes": ["in cells 1 and 2 the two interfaces together are rich in the semiconductor's anions, as the search could choose among a face's endings and add atoms; a real contact with fewer to draw on could have another barrier", "in cell 1 none of the contact's atoms is clear of the semiconductor's, so the Fermi level is the reacted layer's, which needn't be a metal", "at electron barriers under 0.18 eV the Fermi level is inside r²SCAN's own conduction band, whose electrons may hold the barrier up", "in all of its cells the two crystals have mixed, so the interface isn't abrupt: the barrier there is that of the mixed layer found, and not of the contact's own crystal and face, and the interface energy includes the heat of that reaction, as far as this thin cell and short search let it go", "the search could add or remove atoms at the chemical potentials given, as if from a reservoir, and the interface energy includes what that gained; had the two crystals been their only source, with pure elements left over or the alloy's proportions shifted, the same cells would give −2.39 J/m², or less if those elements reacted in turn", "along (001) this ordered alloy is a stack of pure planes, and the search tried only three of each face's four endings, so which parent compound's layer meets the contact, and a surplus of up to a plane, may come from that limit or from only a slight preference"]}, "run_times": ["structure search with the learned potential PET-MAD, 3 runs (93 to 117 atoms): 278 to 318 s each on 16 vCPUs (Intel Xeon).", "r²SCAN relaxation in our DFT code, 2 runs (95 to 117 atoms): 145 to 232 s each on 16 vCPUs (AMD EPYC, Intel Xeon).", "r²SCAN single point in our DFT code (95 atoms): 658 s on 16 vCPUs (Intel Xeon).", "r²SCAN single point in our DFT code (117 atoms): 288 s on 16 vCPUs (AMD EPYC)."]}